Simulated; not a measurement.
{"formula": "FeWO4", "space_group": "P2/c", "property": "an insulator's band gap by Slater's half-occupation idea, a semilocal stand-in for GW", "method": {"name": "the DFT-1/2 method, starting from the crystal as relaxed in r²SCAN+U (U = 2.5 eV on Fe and 3 eV on W)", "program": "VASP 6.6.1; Quantum ESPRESSO 7.5 for the free atoms' tabulated potentials", "run_in": "PBEsol-1/2", "in_general": "Ferreira, Marques and Teles's method (2008) adds to PBEsol the change in an atom's potential on losing half an electron, cut off to give the widest gap. It is self-consistent, without spin–orbit coupling. Quantum ESPRESSO's atomic code gives that change in the potential, and VASP the levels. Our own scripts trim the change, add it to the PAW data, choose the shells and radii, and find the band edges.", "caveats": ["Its base functional and its rule for d shells were kept here partly because the alternatives overshot measured gaps further, and this crystal may have been among those compared."]}, "caution": "Some of these results are doubtful; see the notes after them.", "values": {"band_gap_in_PBEsol-1/2_in_eV": 0.16, "excess_of_the_least_direct_gap_over_the_band_gap_in_PBEsol-1/2_in_eV": 0.01}, "structure": {"cell": {"a": 4.763, "b": 5.686, "c": 4.995, "beta": 90.16}, "sites": [["Fe", "2e", 0, 0.1719, 0.25], ["W", "2f", 0.5, 0.68, 0.25], ["O", "4g", 0.2456, 0.1247, 0.6069], ["O", "4g", 0.2888, 0.3911, 0.0652]], "relaxed_in": "r²SCAN+U (U = 2.5 eV on Fe and 3 eV on W)", "starting_structure": "a measured one from the Crystallography Open Database"}, "notes_on_the_results": {"notes": ["Band gap in PBEsol-1/2, by VASP, on the structure and in the magnetic order that r²SCAN+U gave: 0.16 eV, indirect. The least direct gap is 0.17 eV. That is in the zone of the magnetic cell, which is twice as large as the crystal's primitive cell and folds its bands. It began from free atoms with the ground state's moments, so a shell that has a choice of orbitals may have filled others than the ground state's.", "In plain PBEsol, the valence top's projection on the atoms' orbitals is 91% Fe d. Half an electron was taken from Fe 3d.", "The radius was scanned on a coarser k-mesh, where plain PBEsol gives no gap. With Fe 3d's potential cut off at 1.68, 1.97 and 2.30 Å, the gap is 0.15, 0.15 and 0.16 eV, so 2.15 Å was taken, at the peak of a curve through those.", "With the correction, the projection is 90% Fe d at the valence top, and 87% Fe d at the conduction bottom. Both edges have much Fe d in them. The correction lowers all of a shell's orbitals alike, so the method is unreliable for such a gap.", "The method is poor for magnets. In our tests the gaps of Fe₂O₃, MnO and NiO lay 0.6, 1.6 and 3.3 eV under the measured ones, Cr₂O₃'s wasn't widened, and CoO's and EuO's stayed closed. Both spins have the same correction here, but Doumont, Tran and Blaha (2019) did little better on the first five with one that depends on the spin.", "Band gap in r²SCAN+U itself, by our DFT code in the ground state: 1.82 eV, indirect.", "Moments within atomic spheres in PBEsol-1/2: Fe 3.13 μB (r²SCAN+U has 3.45)."], "on_the_method": {"caveats": ["The least direct gap is 0.17 eV. That is in the zone of the magnetic cell, which is twice as large as the crystal's primitive cell and folds its bands. It began from free atoms with the ground state's moments, so a shell that has a choice of orbitals may have filled others than the ground state's.", "With the correction, the projection is 90% Fe d at the valence top, and 87% Fe d at the conduction bottom. Both edges have much Fe d in them. The correction lowers all of a shell's orbitals alike, so the method is unreliable for such a gap.", "The method is poor for magnets. In our tests the gaps of Fe₂O₃, MnO and NiO lay 0.6, 1.6 and 3.3 eV under the measured ones, Cr₂O₃'s wasn't widened, and CoO's and EuO's stayed closed. Both spins have the same correction here, but Doumont, Tran and Blaha (2019) did little better on the first five with one that depends on the spin."]}}, "run_times": {"this_calculation": ["VASP, PBEsol-1/2 ground state and band-edge search, with the coarser runs that choose the correction (24 atoms, 36 k-points, spin-polarised): 70 min on 16 vCPUs (AMD EPYC)."]}}